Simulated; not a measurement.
{"formula": "TaVCo2", "space_group": "P4/mmm", "property": "Bader charges", "method": {"name": "r²SCAN, with Bader's analysis of the density", "program": "our DFT code", "known_error": "In our tests on over 100 crystals, our DFT code's and VASP's mean charges of an element differed by 0.01 e in the median, and by about 0.3 e at most, in perchlorates, where our DFT code's match a calculation with all the electrons."}, "notes": ["A Bader charge is not an oxidation state: in a salt it's usually smaller, and in an alloy it also counts how the atoms share the space.", "Our own script averages the atoms' charges, and gives any maximum of the density on a bond between two like atoms of a non-metal or metalloid to those atoms.", "Electrons between the atoms, as in an electride, count as an atom's unless the density has a maximum there.", "The values leave out spin–orbit coupling.", "The remaining notes are on the crystal's structure and ground state.", "r²SCAN puts the magnetic metals Cr, Fe and Co too low in energy beside many of their compounds, so one that has been made can seem unstable, most of all where that element is among its competing phases.", "r²SCAN can give a metal moments that are too large, or that the real one lacks, and can choose the wrong order."], "caution": "The crystal's structure or ground state is in some doubt; see the notes after the results.", "structure": {"cell": {"a": 2.988, "c": 5.963}, "sites": [["Ta", "1a", 0, 0, 0], ["V", "1b", 0, 0, 0.5], ["Co", "2h", 0.5, 0.5, 0.2634]], "relaxed_in": "r²SCAN", "starting_structure": "a calculated one from the Alexandria database"}, "values": {"mean_charges_e": {"Ta": 0.86, "V": 0.91, "Co": -0.89}, "mean_basin_volumes_Å3": {"Ta": 14.4, "V": 10.5, "Co": 14.2}}, "ground_state": {"method": "r²SCAN", "program": "our DFT code", "energy_above_hull_meV_per_atom": 31, "magnetic_order": "ferromagnetic"}, "notes_on_the_results": {"notes": ["The remaining notes are on the crystal's structure and ground state.", "The crystal lies 31 meV per atom above another structure of this formula, one from our own calculations in space group Fm-3m."]}, "run_times": {"this_property": ["Our DFT code, r²SCAN single point with Bader charges (4 atoms, 3,872 k-points, spin-polarised): 2.0 min on 4 vCPUs (Intel Xeon)."]}}